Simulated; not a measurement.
{"formula": "Ni9RuGa2", "space_group": "P4/mmm", "property": "orbital make-up of the electronic states", "method": {"name": "r²SCAN, with Löwdin's projections of the states", "program": "our DFT code", "known_error": "In our tests on 61 crystals, our DFT code and VASP agreed within 0.05 eV on a centre and 1 point on a share nine times in ten, but another choice of orbitals often changes a share by 10 to 60% of itself, and typically moves a centre by 0.1 eV, or by 0.3 for an early metal's d and 0.7 for a metal's p."}, "notes": ["Our DFT code projects the states on free atoms' orbitals, made orthogonal by Löwdin's method, and our own script averages over energy, so counts and shares are approximate.", "A shell's centre is the mean energy of the middle 80% of its filled states, over all its element's atoms, and its marks are the means around their 10% and 90% points. Its count includes its share of the bonds, so a formally empty shell has one too.", "Energies are from the Fermi level, and states are counted down to −12 eV, or −17 for Ga 4s and Ga 4p. A shell may have gaps between its marks, so its centre is a mean and needn't be a level. Weight in a distant band can pull a mark far out, and the centre too.", "Densities of states are of both spins, and are converged to about 5%, except beside narrow peaks and in dips. Those at the Fermi level are averaged over about 0.1 eV, so beside a steep edge they take in its tail.", "The rest of the states lies in shells that aren't named, such as most elements' outer s, or in no orbital, as between the atoms. Most metals' empty p shells aren't projected on, so their neighbours' counts and shares take in part of that weight.", "The remaining notes are on the crystal's structure and ground state.", "r²SCAN can give a metal moments that are too large, or that the real one lacks, and can choose the wrong order."], "caution": "The crystal's structure or ground state is in some doubt; see the notes after the results.", "structure": {"cell": {"a": 3.567, "c": 10.606}, "sites": [["Ni", "1a", 0, 0, 0], ["Ni", "2e", 0, 0.5, 0.5], ["Ni", "2g", 0, 0, 0.3342], ["Ni", "4i", 0, 0.5, 0.1683], ["Ru", "1c", 0.5, 0.5, 0], ["Ga", "2h", 0.5, 0.5, 0.3363]], "relaxed_in": "r²SCAN", "starting_structure": "a calculated one, made by putting other elements into a structure from the Materials Project or the Crystallography Open Database and relaxing it with the learned potential PET-OMat"}, "values": {"filled_shells": {"Ni 3d": {"electrons_per_atom": 8.8, "centre_eV": -2.2, "lower_mark_eV": -4.1, "upper_mark_eV": -0.8}, "Ru 4d": {"electrons_per_atom": 7.3, "centre_eV": -3.38, "lower_mark_eV": -5.5, "upper_mark_eV": -0.7}, "Ga 4s": {"electrons_per_atom": 1.3, "centre_eV": -7.67, "lower_mark_eV": -10.0, "upper_mark_eV": -2.8}, "Ga 4p": {"electrons_per_atom": 2.6, "centre_eV": -4.41, "lower_mark_eV": -7.5, "upper_mark_eV": -1.7}}, "states_at_the_fermi_level_per_eV_per_atom": 0.69, "mean_states_per_eV_per_atom_in_ranges_from_the_fermi_level": {"−1.5 to 0 eV": 1.6, "−0.3 to 0 eV": 0.6, "0 to 0.3 eV": 0.78, "0 to 1.5 eV": 0.61}, "shares_at_the_fermi_level_percent": {"Ni 3d": 82, "Ru 4d": 7, "Ga 4p": 4, "Ga 4s": 1, "the rest": 6}, "states_at_the_fermi_level_per_eV_per_atom_of_its_element": {"Ni 3d": 0.75, "Ru 4d": 0.55, "Ga 4s": 0.042, "Ga 4p": 0.18}}, "ground_state": {"method": "r²SCAN", "program": "our DFT code", "energy_above_hull_meV_per_atom": 31, "magnetic_order": "ferromagnetic"}, "notes_on_the_results": {"notes": ["Within 1.5 eV of the Fermi level the density of states, per eV and atom and averaged over about 0.1 eV, is highest (2.63) at −1.05 eV. Within 1.5 eV of the Fermi level it is lowest (0.34) at the upper end of that range.", "The remaining notes are on the crystal's structure and ground state.", "The ground state leaves out spin–orbit coupling, which is strong on Ru, and can change or remove the moments, and with them the order and any gap."]}, "run_times": {"this_property": ["Our DFT code, r²SCAN single point with density of states (12 atoms, 400 k-points, 2,268-point k-mesh for the density of states, spin-polarised): 67 s on 16 vCPUs (AMD EPYC)."]}}